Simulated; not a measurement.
{"formula": "TlPrTe2", "space_group": "R-3m", "property": "surface energy and band edges", "of": {"face": "(1 0 -1 4)", "termination": "Te, with TlPr at 0.11 Å beneath it as cut"}, "method": {"name": "r²SCAN+rVV10 on a slab, with HSE06 for the band edges that are marked so", "program": "our DFT code", "known_error": "In our tests on ten faces, ionisation energies were on average 0.4 eV off in HSE06 and 0.8 in r²SCAN, and up to 1.1 and 1.7 too low (MgO), and seven faces' affinities 0.3 and 0.4 eV off on average, and up to 0.9 and 1.2; the surface energy is untested."}, "notes": ["The cut breaks 4.5 Pr–Te (3.20 Å) and 4.5 Tl–Te (3.44 Å) bonds per nm², for the two new faces together.", "The band edges leave out the 4f levels of Pr, which may really lie in the gap and set the ionisation energy or the affinity.", "The slab is bare and stoichiometric. A learned potential (PET-OMat) chose its cut and starting positions, from which r²SCAN+rVV10 relaxed it, with its middle held. A reconstruction may have been missed.", "The remaining notes are on the crystal's structure and ground state.", "Pr is calculated as trivalent, with its 4f electrons held in the core, so their moment and levels are left out. Its PAW file is pslibrary's, regenerated with an added f projector that was set by agreement with VASP.", "Without spin–orbit coupling, a narrow gap in r²SCAN+rVV10 of a compound of Sb, Te, Hg or Tl can be too wide as well as too narrow.", "With spin–orbit coupling a gap in r²SCAN+rVV10 is usually too narrow, so it needn't be nearer the real one than the gap without.", "The ground state's values with spin–orbit coupling are our DFT code's without it, plus the changes that VASP finds in r²SCAN, since our DFT code can't add it with our PAW files that hold 4f electrons in the core."], "caution": "The crystal's structure or ground state is in some doubt; see the notes after the results.", "structure": {"cell": {"a": 4.561, "c": 24.214}, "sites": [["Tl", "3a", 0, 0, 0], ["Pr", "3b", 0, 0, 0.5], ["Te", "6c", 0, 0, 0.2418]], "relaxed_in": "r²SCAN+rVV10", "starting_structure": "a calculated one from the Materials Project", "slab": {"atoms": 28, "thickness_A": 23.2, "surface_cell": {"a": 4.56, "b": 9.64, "gamma": 90.0}}}, "values": {"surface_energy_J_per_m2": 0.41, "ionisation_energy_eV": 4.16, "electron_affinity_eV": 3.43, "ionisation_energy_hse06_eV": 4.19, "electron_affinity_hse06_eV": 3.23, "gap_at_face_eV": 0.72, "tensile_surface_stress_averaged_over_directions_N_per_m": 0.2, "outer_atoms_move_out_from_slab_middle_A": {"Te": 0.01}}, "ground_state": {"method": "r²SCAN+rVV10", "program": "our DFT code", "energy_above_hull_meV_per_atom": 0, "magnetic_order_without_4f_moments": "none"}, "notes_on_the_results": {"notes": ["The values leave out spin–orbit coupling, which takes the crystal's gap from 0.72 to 0.62 eV, and can move both band edges.", "The remaining notes are on the crystal's structure and ground state.", "The ground state's band edges weren't searched for again with spin–orbit coupling, so its gap with that may be too wide."]}, "run_times": {"this_property": ["The learned potential PET-OMat, first guess at the structure, which DFT may not use (4 atoms): 7 s on 4 vCPUs (AMD EPYC).", "The learned potential PET-OMat, screening and relaxations of candidate slabs, 3 runs (at most 128 atoms): from 21 s (1 face) to 1.8 min (13 faces) on 16 vCPUs, summing to 2.7 min.", "Our DFT code, r²SCAN+rVV10 relaxation in a fixed cell (16 atoms, 15 k-points, cell with vacuum, 4 steps): 36 s on 4 vCPUs (Intel Xeon 6975P-C).", "Our DFT code, r²SCAN+rVV10 relaxation in a fixed cell (24 atoms, 15 k-points, cell with vacuum, 4 steps): 5 s on one H100 GPU.", "Our DFT code, r²SCAN+rVV10 relaxation in a fixed cell (20 atoms, 15 k-points, cell with vacuum, 6 steps): 14 s on 16 vCPUs (AMD EPYC).", "Our DFT code, r²SCAN+rVV10 single point, 3 runs (cell with vacuum): from 10 s (16 atoms, 28 k-points) to 30 s (24 atoms, 28 k-points) on 16 vCPUs, summing to 56 s.", "Our DFT code, r²SCAN+rVV10 single point, 2 runs: 15 s (4 atoms, 231 k-points) and 34 s (8 atoms, 140 k-points) on 4 vCPUs (Intel Xeon).", "Our DFT code, r²SCAN+rVV10 single point with band energies, 2 runs: 4 s (4 atoms, 196 k-points, bands at 1 k-point) and 2.3 min (24 atoms, 28 k-points, bands at 22 k-points, cell with vacuum) on 4 vCPUs.", "Our DFT code, HSE06 single point with band energies (4 atoms, 108 k-points, bands at 2 k-points): 35 s on 16 vCPUs (AMD EPYC).", "Our DFT code, r²SCAN+rVV10 single point with band energies (4 atoms, 108 k-points, bands at 1 k-point): 6 s on 4 vCPUs (AMD EPYC).", "Our DFT code, r²SCAN+rVV10 single point with band energies, 2 runs (bands at 18 k-points, cell with vacuum): 39 s (28 atoms, 21 k-points) and 89 s (40 atoms, 14 k-points) on 16 vCPUs (AMD EPYC).", "Our DFT code, r²SCAN+rVV10 single point, 3 runs: from 22 s (4 atoms, 238 k-points) to 46 s (20 atoms, 8 k-points, cell with vacuum) on 4 vCPUs (AMD EPYC), summing to 93 s.", "Our DFT code, r²SCAN+rVV10 single point, 4 runs (cell with vacuum): from 21 s (28 atoms, 21 k-points) to 37 s (40 atoms, 14 k-points) on 16 vCPUs (AMD EPYC), summing to 1.8 min.", "Our DFT code, HSE06 single point, 3 runs (cell with vacuum): from 8.3 min (16 atoms, 12 k-points) to 3.0 h (28 atoms, 8 k-points) on 16 vCPUs (AMD EPYC), summing to 3.4 h.", "Our DFT code, r²SCAN+rVV10 relaxation in a fixed cell, 3 runs (cell with vacuum, 5 steps): from 32 s (28 atoms, 15 k-points) to 59 s (40 atoms, 10 k-points) on 16 vCPUs (AMD EPYC), summing to 2.3 min.", "Together these used 58 vCPU-hours and 5 s of an H100.", "These runs were for 3 cuts of its faces together."]}}